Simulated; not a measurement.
{"formula": "Sr4Se3S", "space_group": "P4/mmm", "property": "point defect", "of": {"defect": "S vacancy"}, "method": {"name": "HSE06 supercell at one k-point, with the atoms held where r²SCAN+rVV10 left them after a search in PBEsol, and corrected for its size", "program": "VASP 6.6.1, with our DFT code for the band gap and the permittivities, and pydefect 0.10.1 for the correction", "known_error": "Seven anion vacancies' levels were 0.5 eV from measured ones on average."}, "notes": ["Charges from +2 to 0 were calculated, in a supercell of 48 atoms whose images lie 9.8 Å apart. There, at one mean-value k-point, away from Γ, VASP relaxed six defect structures with PBEsol, and then, with r²SCAN+rVV10, the best at each charge that the defect held. A relaxation stops, often at its first step in the second functional, once it is predicted to gain under 4 meV more in the first or 8 meV in the second, and that gain is counted. One that runs out of steps may have up to 50 meV left. The size correction (after Kumagai and Oba) uses a static permittivity of 10.3 to 10.5 by axis.", "The remaining notes are on the crystal's structure and ground state.", "The gap in r²SCAN+rVV10 is typically 20 to 30% too narrow, by our tests."], "caution": "Some of these results are doubtful; see the notes after them.", "values": {"host_band_gap_eV": 3.1, "stable_charges": [2, 1, 0], "further_charges_may_be_stable": true, "transition_levels": [{"charges": "+2/+1", "above_valence_band_eV": 1.52, "below_conduction_band_eV": 1.58}, {"charges": "+1/0", "above_valence_band_eV": 2.63, "below_conduction_band_eV": 0.47}]}, "structure": {"cell": {"a": 4.377, "c": 12.371}, "sites": [["Sr", "1a", 0, 0, 0], ["Sr", "1b", 0, 0, 0.5], ["Sr", "2h", 0.5, 0.5, 0.2549], ["Se", "1c", 0.5, 0.5, 0], ["Se", "2g", 0, 0, 0.2516], ["S", "1d", 0.5, 0.5, 0.5]], "relaxed_in": "r²SCAN+rVV10", "starting_structure": "a calculated one from the Open Quantum Materials Database"}, "ground_state": {"method": "r²SCAN+rVV10", "program": "our DFT code", "energy_above_hull_meV_per_atom": 8, "magnetic_order": "none"}, "notes_on_the_results": {"notes": ["VASP then ran HSE06 on three of the defect's structures and on the perfect cell, with the atoms held. Those are the states that were stable in r²SCAN or might become so, and the hybrid hasn't tested any other charge. The valence-band top is the perfect cell's highest level, moved by r²SCAN's step from its k-point to the true top, and the gap of 3.1 eV is HSE06's by our DFT code.", "As the Fermi level rises through the gap, the defect's charge goes from +2 to +1, then 0. (+2/+1) lies 1.52 eV above the valence-band top and 1.58 eV below the conduction-band bottom. (+1/0) lies 2.63 eV above the valence-band top and 0.47 eV below the conduction-band bottom. No negative state was found to be stable in the gap.", "Counting from the valence-band top, the study from r²SCAN+rVV10's energies, in the same gap, has (+2/+1) at 1.36 eV; (+1/0) at 2.61 eV.", "At a charge of +2, its 6 nearest Sr (at first 3.03 to 3.09 Å away) move about 0.3 Å outwards. At a charge of +1, with one unpaired electron and 63% of the atoms' spin on six Sr, its 6 nearest Sr (at first 3.03 to 3.09 Å away) move about 0.15 Å outwards. At a charge of 0, its 6 nearest Sr (at first 3.03 to 3.09 Å away) move about 0.05 Å outwards.", "No run was made at a negative charge, since the search stops where PBEsol shows no level of the defect's own for more electrons, so such a state isn't ruled out.", "HSE06 often makes so wide a gap too narrow, by a few tenths of an eV or, in the widest, by over 2 eV, so levels may lie further from one edge or both than is given, and one just inside the true gap may be missed.", "Another form of this crystal is 4 meV per atom lower, so this one may be unstable to a distortion that this supercell can't hold."]}, "run_times": {"this_property": ["Our DFT code, r²SCAN single point, 2 runs (8 atoms): 12 s (36 k-points) and 19 s (144 k-points) on 4 vCPUs (Intel Xeon).", "Our DFT code, r²SCAN single point with band energies, 3 runs (8 atoms): from 10 s (36 k-points, bands at 8 k-points) to 16 s (36 k-points, bands at 40 k-points) on 4 vCPUs (Intel Xeon), summing to 39 s.", "Our DFT code, HSE06 single point (8 atoms, 36 k-points): 24 s on 16 vCPUs (Intel Xeon).", "Our DFT code, r²SCAN DFPT Γ-point phonons, permittivity and Born charges with their ground state (8 atoms, 72 k-points, further k-points of its own for the field's response): 55 s on 16 vCPUs (Intel Xeon).", "pydefect, finite-size charge corrections, 8 runs: 2 to 6 s each on 4 vCPUs, summing to 23 s.", "Its runs, timed or not, include those on the perfect crystal, and the semilocal search for the defect's structures."]}}